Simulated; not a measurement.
{"formula": "Ag2ZnSnTe4", "space_group": "I-4", "property": "refractive index and optical absorption", "method": {"name": "r²SCAN+rVV10 by independent particles, moved to HSE06's gap, without excitons, local fields, phonons or spin–orbit coupling", "program": "dft", "known_error": "In our tests on 54 crystals with direct gaps over 1.2 eV, it missed the refractive index measured below the gap by 3% on average, while Abbe numbers were about a quarter too high, and absorption near the edge was often only half the measured."}, "notes": ["The onsets share the error of HSE06's gap. In our tests on 80 compounds of Cu or Ag, HSE06 missed the measured gap by 0.35 eV on average, and was usually too narrow.", "The remaining notes are on the crystal's structure and ground state.", "The ground state's two gaps alone don't show whether spin–orbit coupling has inverted the bands.", "r²SCAN+rVV10 puts Cu's and Ag's filled d levels too high, so such a compound's gap is typically 0.6 to 1.1 eV too narrow, and can close.", "With spin–orbit coupling a gap in r²SCAN+rVV10 is usually too narrow, unless the bands are inverted, so it needn't be nearer the real one than the gap without."], "caution": "Some of these results are doubtful; see the notes after them.", "structure": {"cell": {"a": 6.388, "c": 12.38}, "sites": [["Ag", "2a", 0, 0, 0], ["Ag", "2c", 0, 0.5, 0.25], ["Zn", "2b", 0, 0, 0.5], ["Sn", "2d", 0, 0.5, 0.75], ["Te", "8g", 0.241, 0.2419, 0.3806]], "relaxed_in": "r²SCAN+rVV10", "starting_structure": "a calculated one, made by putting other elements into a structure from the Materials Project or the Crystallography Open Database and relaxing it with the learned potential PET-OMat"}, "values": {"refractive_index_at_long_wavelengths": 3.19, "electronic_permittivity": 10.2, "refractive_index_at_589_nm": 2.97, "refractive_index_at_589_nm_by_polarisation": {"across c": 3.04, "along c": 2.83}, "birefringence_at_long_wavelengths": 0.026, "birefringence_at_589_nm": 0.206, "abbe_number": null, "onset_of_direct_absorption_at_1_per_μm_eV": 0.98, "onset_above_band_gap_eV": 0.1, "onset_of_direct_absorption_at_10_per_μm_eV": 1.7, "direct_absorption_at_589_nm_per_μm": 35, "efficiency_of_an_ideal_solar_cell_0.5_μm_thick_by_direct_absorption_percent": 26.8}, "ground_state": {"method": "r²SCAN+rVV10", "program": "dft", "energy_above_hull_meV_per_atom": 18, "magnetic_order": "none"}, "notes_on_the_results": {"notes": ["Every transition is moved up by 0.45 eV, which makes the least direct gap 0.88 eV, as in HSE06. That is also its band gap.", "The transition across r²SCAN+rVV10's least direct gap, at Γ, is allowed: its Kane energy 2|p|²/m is 2.56 eV, as a mean over polarisations (0.00 across c and 7.7 along c). Another strong transition lies only 0.11 eV higher, and isn't counted.", "Some polarisation reaches 1 per μm at 0.90 eV, and at 1.01 eV all of them do, a spread of 0.11 eV. By axis, it is first reached at 1.01 eV across c and 0.90 eV along c.", "Up to 8 eV, the mean ε₂, smoothed, has peaks of 11 at 2.0 eV, 9.2 at 3.8 eV, 12 at 4.6 eV and 10 at 5.4 eV.", "Light of 589 nm lies above the direct gap, so the index there is the real part of a complex one, which we haven't tested and which can change fast with the wavelength. The mean index doesn't rise from 656 nm to 486, where it is 4.05 and 2.62, so it has no Abbe number.", "Sunlight (AM1.5G) offers 52.1 mA/cm² above the band gap of 0.88 eV, of which a film 500 nm thick on a mirror, with no reflection at its front, absorbs 49.1. With only the radiative loss of a perfect absorber with that gap, a film's efficiency would be 26.8%. That is as uncertain as the absorption near the edge.", "The shift exceeds the gap that it corrects, so the strength of the absorption near the edge is uncertain. If p, d or f levels of Te form a band edge, spin–orbit coupling mixes them, which can shrink the spread between polarisations.", "Spin–orbit coupling, which is left out, narrows the least direct gap by 0.23 eV, and may move the onsets by as much."]}, "run_times": {"this_property": ["HSE06 single point with band energies (8 atoms, 75 k-points, bands at 1 k-point): 34 s on 16 vCPUs (AMD EPYC).", "HSE06 single point (8 atoms, 75 k-points): 99 s on 16 vCPUs (AMD EPYC 9R45).", "r²SCAN+rVV10 single point with independent-particle optics, 2 runs (8 atoms, 128 k-points): 51 s (1 k-point for the optics, 12 empty bands) and 4.6 min (45 empty bands) on 4 vCPUs (AMD EPYC).", "Together these used 57 vCPU-minutes."]}}